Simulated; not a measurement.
{"formula": "YRuGe2", "space_group": "P2_1/m", "property": "optical response and colour of a metal", "method": {"name": "r²SCAN", "program": "dft", "known_error": "In our tests on 21 metals, its reflectance near 633 nm missed the measured one by 4 percentage points in the median, but by 19 to 28 in copper, TiN and AuAl₂, and in an earlier test by 38 in VN."}, "notes": ["The spectrum is that of independent particles, without local fields or spin–orbit coupling. The free electrons' damping isn't calculated, but taken as 0.1 eV. The transitions between bands are smeared by 0.1 eV, and their lifetimes, which would smooth peaks and dips, are left out.", "A reflectance is a flat surface's at normal incidence, and the colour is that of its mirror reflection in daylight. They and ε are means over polarisations. The film is free-standing and has that mean ε, and the sunlight is AM1.5G. The sphere is far smaller than the wavelength, and a value for a range is a mean over photon energy. The dip is the lowest clear local minimum from 390 to 750 nm, and its place is only rough.", "The lowest plasmon is taken as the first energy at which ε₁ rises through zero with an ε₂ under 2, or under 5 if that zero is sharp. The strongest peak of energy loss can lie far higher. Over 8 eV ε₁ often grazes zero, so the plasmon can be many eV wide, and another zero could have counted. Its energy hasn't been tested against measurement."], "values": {"unscreened_plasma_energy_of_free_electrons_eV": 3.56, "least_unscreened_plasma_energy_over_polarisations_eV": 2.38, "polarisation_of_plasmon_and_onset": "in the direction in which the crystal conducts best", "lowest_plasmon_eV": 17.17, "interband_onset_eV": null, "reflectance_percent": {"450 nm": 44, "550 nm": 45, "633 nm": 48, "650 nm": 49}, "permittivity_at_633_nm": {"ε1": 2.5, "ε2": 17}, "dip_in_reflectance": {"wavelength_nm": 410, "reflectance_percent": 40}, "interband_ε2": {"0.5 eV": 33, "0.75 eV": 28, "1 eV": 22, "1.25 eV": 22, "1.5 eV": 21, "2 eV": 16, "3 eV": 11, "5 eV": 9.4}, "colour_CIELAB": {"L*": 73, "a*": 1, "b*": 2, "C*": 2}, "sunlight_absorbed_by_an_opaque_piece_percent": 50, "daylight_through_a_10_nm_film_percent": 30, "width_of_hyperbolic_range_eV": 0.0, "absorption_of_a_small_sphere_in_water_um2_per_um3": {"400 to 700 nm": 15, "700 to 1350 nm": 5.8}, "mean_interband_ε2_from_800_to_2500_nm": 25}, "structure": {"cell": {"a": 4.431, "b": 4.32, "c": 8.279, "beta": 103.26}, "sites": [["Y", "2e", 0.1151, 0.25, 0.2082], ["Ru", "2e", 0.3855, 0.25, 0.6155], ["Ge", "2e", 0.4474, 0.25, 0.91], ["Ge", "2e", 0.8217, 0.25, 0.4981]], "relaxed_in": "r²SCAN", "starting_structure": "a calculated one from the Alexandria database"}, "ground_state": {"method": "r²SCAN", "program": "dft", "energy_above_hull_meV_per_atom": 55, "magnetic_order": "none"}, "notes_on_the_results": {"notes": ["The free electrons' plasma energy is 3.56 eV (4.2 at 6° from a, 3.9 along b and 2.4 nearly perpendicular to the ab plane). The plasmon is given for light polarised in the direction in which the crystal conducts best. That polarisation's ε₁ first rises through zero at 0.98 eV, but with an ε₂ of 19 that is too damped to count as a plasmon. The lowest zero that is sharp, or has little loss, is the plasmon at 17.17 eV.", "Up to 8 eV, the mean ε₂ of the transitions between bands has a local peak of 35 at 0.6 eV. For light polarised in the direction in which the crystal conducts best, the ε₂ of the transitions between bands is already over 1 at 0.3 eV, the lowest energy that is looked at, so no onset is given. A clear window, in which it stays under 1 just above the plasmon, is looked for only where the plasmon lies under 5 eV.", "At 633 nm, by axis, ε is 0.24 + 15i at 19° from a, 0.91 + 20i along b and 6.2 + 15i at 33° from c. Depending on the polarisation, the reflectance runs from 42 to 53%, a contrast of 11 points.", "The absorption of a small sphere of it in water has no strong, clear peak between 0.5 and 5 eV, but rises to 50 μm² per μm³ by 5 eV. The sphere's plasmon needs ε₁ near −3.5 and a small ε₂.", "From 3.58 eV to 5.75 eV, ε₁ is negative for one polarisation and positive for another, and that is the widest of several such stretches. But to count as hyperbolic it has to be larger in size than ε₂ in both, and no such range is 0.05 eV wide. Within that stretch it comes nearest at 4.76 eV, where ε is −2.0 + 9.7i at 23° from c and 2.7 + 9.6i at 10° from a."]}, "run_times": {"this_property": ["r²SCAN single point with independent-particle optics (8 atoms, 384 k-points, 192-point k-mesh for the optics, 121 bands, k·p interpolation between the k-points): 2.8 min on 4 vCPUs (Intel Xeon)."]}}